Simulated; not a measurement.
{"step": "cyclo[CH(SiCl2)CHCHCHCH]* → (Cp)* + SiCl2*", "abbreviations": {"Cp": "cyclopentadienyl, C5H5"}, "face": "CoSi₂(110)", "about": "Part of a network of reactions for the thermal atomic layer deposition of CoSi2 on itself. The slab was cut from the crystal at rev-vdW-DF2's lattice (a = 5.349 Å), and is 7.6 Å thick, with its lowest 60% of atoms held and Co and Si outermost. In rev-vdW-DF2 its surface energy is 16% above that of the lowest face that was tried, (111), at chemical potentials midway between those of the film's equilibria with its two neighbouring solids. In rev-vdW-DF2's tests of this slab with Cl, CO and an adatom, a finer k-mesh than the energies' moved an energy of adsorption by up to 0.03 eV (1.8%), a wider cell (where the site was the same) by 0.02 eV (1.3%), and more held layers by 0.03 eV (1.8%), where the percentages are of those energies' mean size.", "method": "Plane-wave PAW DFT in our DFT code. rev-vdW-DF2 made the structures and vibrations, from starts that learned potentials proposed, and r²SCAN+rVV10, optB88-vdW and RPBE are single points on those structures. optB88-vdW is close kin to rev-vdW-DF2, so their agreement shows little, and RPBE has no dispersion, so it binds large fragments too weakly. A star marks what is adsorbed. Each fragment is alone in its cell on a clean face, where a film that grows is crowded and rough. Energies are electronic, with no zero-point energy unless they say so. The slab is Co30Si60, with its lowest 54 atoms held, in a cell of 1.21 nm² by 25 Å, with a dipole correction. Its k-mesh is 2×2 shifted for structures and 3×3 shifted for energies, which are extrapolated from a Gaussian smearing of 0.2 eV. Each energy had a search for lower electronic states. rev-vdW-DF2's also tested for a magnet, and the other methods have spin only where it found one. Wavenumbers are with the slab held still, so by the reduced mass the stretch of a bond to one of its atoms is too low, by up to about half where that atom is much the lighter. Reactants and products are each at their lowest found, and apart, from runs that aren't among those timed here. Atoms count as bonded within 1.22 times the sum of their covalent radii plus 0.1 Å, and hollows of different stacking aren't told apart.", "search": "The learned potential PET-MAD began 18 scans and 40 guesses with the bonds half made, and refined the lowest, which it also tried at 24 other places. Another learned potential climbed from 32 copies of the lowest tops. DFT tried 2 of the lowest paths, and a lower one may exist. Moves between sites and conformers are taken to be faster than the step. One calculator jumped between all these structures, which is the likely cause of any warning on its trajectory's energy.", "known_errors": ["Against 15 barriers of small molecules on Ru, Rh, Ir and NiAl, derived from measurements (three are those of functionals that match molecular beams, one of them RPBE), the mean absolute error was 0.41 eV (46% of the mean size) in rev-vdW-DF2, 0.50 (55%) in r²SCAN+rVV10, 0.35 (39%) in optB88-vdW and 0.16 (18%) in RPBE. On average rev-vdW-DF2 put the 7 from the gas 0.56 eV (77%) too low, the 5 splittings on the surface 0.29 eV (31%) too low and the 3 recombinations 0.28 eV (22%) too high. In rev-vdW-DF2, 29 differences between them of over 0.2 eV (0.87 on average) were 58% off, and 86% had the right sign. So rev-vdW-DF2 missed our pass mark (0.2 eV and 25%, with differences under 50% off and 85% right in sign). RPBE met it. Trends between faces are barely tested. No measured case had a halogen, a precursor or a large ligand, or was on Mo or a silicide.", "A random 162 steps were searched again on PET-MAD alone, about three times as hard and from another seed. In rev-vdW-DF2 its top was over 0.1 eV lower (about 14% of a typical barrier) in 24, and that much higher in 11. Only 10 of the lower ones were converged saddles that lead to the products, and those were at most 0.5 eV lower.", "As a test of the program alone, VASP made r²SCAN+rVV10 single points on the same structures for 1099 steps of smaller fragments without spin. Its barriers differed from our DFT code's by a mean 0.004 eV (0.6% of their mean size), and by at most 0.03."], "outcome": "The top is a saddle that was converged on DFT's forces, with a negative curvature along its mode. DFT relaxations from its two sides gave the structures before and after it. Those could stop at 0.05 eV/Å, so either may be a shelf and no true minimum.", "top_above_the_reactants_eV": {"rev-vdW-DF2": 0.82, "r²SCAN+rVV10": 0.84, "optB88-vdW": 0.8, "RPBE": 0.91, "range": "0.11 eV, 13% of their mean size (0.04 eV without RPBE)"}, "reaction_energy_eV": {"rev-vdW-DF2": 0.34, "r²SCAN+rVV10": 0.36, "optB88-vdW": 0.3, "RPBE": 0.2, "range": "0.16 eV, 53% of their mean size (0.06 eV without RPBE)", "signs": "agree"}, "rates": {"about": "By transition-state theory, at kT/h over the highest in free energy of the top and the two sides, with no tunnelling, diffusion or count of equivalent paths. Where two fragments meet, a constant is per site, and is to be multiplied by both coverages. The adsorbate's atoms vibrate harmonically on a rigid slab, with imaginary modes and those under 50 cm⁻¹ raised to that, which understates the entropy of what is loosely bound.", "°C": [200, 300, 400], "forward": {"rev-vdW-DF2_zero_point_change_to_the_top_eV": -0.03, "rev-vdW-DF2_prefactor_over_the_top_at_300_°C_per_s": "1.6e+12", "log10_rate_constant_per_s": {"rev-vdW-DF2": [3.8, 5.3, 6.3], "r²SCAN+rVV10": [3.6, 5.1, 6.2], "optB88-vdW": [4.0, 5.4, 6.5], "RPBE": [2.8, 4.5, 5.6], "range": [1.2, 0.9, 0.9], "range_without_RPBE": [0.4, 0.3, 0.3]}}, "backward": {"rev-vdW-DF2_zero_point_change_to_the_top_eV": 0.0, "rev-vdW-DF2_prefactor_over_the_top_at_300_°C_per_s": "8.6e+11", "log10_rate_constant_per_s": {"rev-vdW-DF2": [6.8, 7.7, 8.3], "r²SCAN+rVV10": [6.9, 7.7, 8.3], "optB88-vdW": [6.5, 7.5, 8.1], "RPBE": [4.3, 5.7, 6.6], "range": [2.6, 2.0, 1.7], "range_without_RPBE": [0.4, 0.2, 0.2]}}}, "in_rev-vdW-DF2": {"apart": {"cyclo[CH(SiCl2)CHCHCHCH]*": "Si to 1 Co; C to 1 Si (×2); C to 1 Co (×2)", "(Cp)*": "C to 1 Co; C to 1 Si (×3); C to 1 Co and 1 Si", "SiCl2*": "Si to 1 Co and 1 Si"}, "along_the_path": {"before": {"eV_against_the_top_on_the_structures_mesh": -0.73, "parting_Si2–C4_Å": 1.89, "bonded": "Si to 1 Co; C to 1 Si (×4)"}, "top": {"eV_against_the_top_on_the_structures_mesh": 0.0, "parting_Si2–C4_Å": 2.51, "bonded": "Si to 1 Co and 1 Si; C to 1 Co; C to 1 Si (×4)"}, "after": {"eV_against_the_top_on_the_structures_mesh": -0.01, "parting_Si2–C4_Å": 2.81, "bonded": "Si to 1 Co and 1 Si; C to 1 Co; C to 1 Si (×4)"}}, "at_the_top": {"bonds_to_the_slab_Å": {"Si2–Co(s)": [2.17], "Si2–Si(s)": [2.43], "C4–Co(s)": [2.13], "C6–Si(s)": [1.93], "C8–Si(s)": [1.96], "C10–Si(s)": [1.96], "C12–Si(s)": [1.95]}, "own_bonds_Å": {"Cl1–Si2": 2.1, "Si2–Cl3": 2.07, "C4–C6": 1.54, "C6–C8": 1.54, "C8–C10": 1.59, "C4–C12": 1.53, "C10–C12": 1.54}, "bader_charge_e": -2.3, "bader_charges_e": {"Cl1": -0.73, "Si2": 1.56, "Cl3": -0.73, "C4": -0.22, "C6": -0.58, "C8": -0.57, "C10": -0.57, "C12": -0.57}, "work_function_eV": {"clean": 5.09, "with_it": 4.83}, "d_band_centre_of_the_bonded_atoms_when_clean_eV": -1.17, "largest_move_of_a_slab_atom_Å": 0.55, "wavenumbers_cm-1": "19 49 85 122 144 152 204 250 257 302 380 430 480 485 532 576 607 677 700 821 840 910 971 991 1005 1019 1041 1065 1087 1151 1167 1206 1218 1225 2904 2924 2942 2959 2979", "structure_Å": "Cl1 0.00 0.00 3.33; Si2 0.95 -1.29 1.98; Cl3 2.47 -2.04 3.18; C4 -1.11 -2.71 1.94; H5 -0.79 -2.62 2.99; C6 -1.49 -4.18 1.64; H7 -1.08 -4.86 2.40; C8 -3.03 -4.26 1.53; H9 -3.44 -4.78 2.41; C10 -3.57 -2.77 1.54; H11 -4.23 -2.65 2.41; C12 -2.35 -1.85 1.66; H13 -2.49 -1.07 2.42; Co(s) 0.11 -2.29 0.25; Si(s) 0.60 0.00 -0.05; Si(s) -0.64 -4.56 -0.05; Si(s) -3.48 -5.39 -0.01; Si(s) -4.64 -2.18 0.00; Si(s) -1.93 -0.97 -0.02"}}, "doubts": ["Some of these results are doubtful; see the notes after them."], "notes_on_the_results": {"doubts": ["On a rigid slab the saddle has no imaginary mode, so its lowest one is left out of the rates."]}, "run_times": ["a search for a fragment's poses with the learned potential PET-MAD (103 atoms): 986 s on 16 vCPUs (Intel Xeon).", "a search for a step's saddles with the learned potential PET-MAD (103 atoms): 1,204 s on 16 vCPUs (Intel Xeon).", "rev-vdW-DF2 search for a saddle and its ends in our DFT code, with the learned potential PET-MAD choosing the steps (103 atoms): 1,129 s on 16 vCPUs (Intel Xeon).", "rev-vdW-DF2 relaxation of a slab in our DFT code (90 atoms): 25 s on 16 vCPUs (AMD EPYC).", "rev-vdW-DF2 single point on a slab in our DFT code, with a search for lower electronic states, 3 runs (90 to 103 atoms): 59 to 470 s each on 16 vCPUs (AMD EPYC, Intel Xeon).", "r²SCAN+rVV10 single point on a slab in our DFT code, with a search for lower electronic states, 2 runs (90 to 103 atoms): 132 to 503 s each on 16 vCPUs (AMD EPYC, Intel Xeon).", "optB88-vdW single point on a slab in our DFT code, with a search for lower electronic states, 2 runs (90 to 103 atoms): 58 to 154 s each on 16 vCPUs (AMD EPYC, Intel Xeon).", "RPBE single point on a slab in our DFT code, with a search for lower electronic states, 2 runs (90 to 103 atoms): 38 to 226 s each on 16 vCPUs (AMD EPYC, Intel Xeon).", "searches for saddles and their ends with a learned potential, and not DFT (103 atoms): 20 s on one shared H100.", "rev-vdW-DF2 force constants of an adsorbate by finite differences in our DFT code, 3 runs (103 atoms): 380 to 1,295 s each on 16 vCPUs (AMD EPYC, Intel Xeon)."]}